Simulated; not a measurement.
{"formula": "MgPd4Au3", "space_group": "I4/mmm", "property": "surface energy and work function", "of": {"face": "(1 0 1)", "terminations": ["half a plane of Au, with Pd at 0.50 Å, Au at 0.97 Å, Pd at 1.45 Å and Au at 1.95 Å beneath it as cut", "half a plane of Au, with Pd at 0.50 Å and Mg at 0.98 Å beneath it as cut"]}, "method": {"name": "r²SCAN on a slab", "program": "dft", "known_error": "In our r²SCAN tests, work functions were 0.2 eV too low on average and up to 0.7 (37 faces of 16 crystals), and five elements' mean surface energies within 21% of measurement; compounds' are untested."}, "notes": ["The surface stress is rough: in our test on one face of a metal, it went from 0.8 to 1.9 N/m with the mesh and the thickness.", "The cut leaves half of one plane on each side, and a face that ends in a whole plane can have very different values.", "The slab's two sides differ, so its energy and stress are their means, and any pair of numbers is in the order of the terminations.", "The slab is bare and stoichiometric. A learned potential (PET-OMat) chose its cut and starting positions, from which r²SCAN relaxed it, with its middle held. A reconstruction may have been missed, and no other thickness was tried.", "The values leave out spin–orbit coupling."], "structure": {"cell": {"a": 4.035, "c": 15.687}, "sites": [["Mg", "2a", 0, 0, 0], ["Pd", "8g", 0, 0.5, 0.1224], ["Au", "2b", 0, 0, 0.5], ["Au", "4e", 0, 0, 0.2511]], "relaxed_in": "r²SCAN", "starting_structure": "a calculated one from the Alexandria database", "slab": {"atoms": 48, "thickness_A": 11.7, "surface_cell": {"a": 8.07, "b": 8.35, "gamma": 104.0}}}, "values": {"mean_surface_energy_J_per_m2": 1.54, "work_function_eV": [5.06, 4.7], "mean_tensile_surface_stress_averaged_over_directions_N_per_m": 1.5, "outer_atoms_move_out_from_slab_middle_A": [{"Au": -0.16}, {"Au": -0.16}]}, "ground_state": {"method": "r²SCAN", "program": "dft", "energy_above_hull_meV_per_atom": 11, "magnetic_order": "none"}, "notes_on_the_results": {"notes": ["The cut breaks 24.5 Pd–Au (2.78 to 2.85 Å), 12.2 Pd–Pd (2.85 Å), 6.1 Au–Au (2.85 Å), 6.1 Mg–Au (2.85 Å) and 6.1 Mg–Pd (2.78 Å) bonds per nm², for the two new faces together.", "Another cut of this face gives 1.55 J/m², as the mean of its two sides.", "Another cut of this face gives 1.58 J/m²."]}, "run_times": {"this_property": ["The learned potential PET-OMat, first guess at the structure, which DFT may not use (8 atoms): 9 s on 4 vCPUs (AMD EPYC).", "The learned potential PET-OMat, screening and relaxations of candidate slabs, 3 runs (at most 112 atoms): from 39 s (1 face) to 2.5 min (14 faces) on 16 vCPUs, summing to 3.9 min.", "r²SCAN relaxation in a fixed cell, 5 runs (cell with vacuum): from 18 s (16 atoms, 81 k-points, 3 steps) to 3.7 min (48 atoms, 25 k-points, 4 steps) on 16 vCPUs (Intel Xeon), summing to 9.5 min.", "r²SCAN single point, 6 runs: from 1.7 min (8 atoms, 1,740 k-points) to 5.2 min (48 atoms, 49 k-points, cell with vacuum) on 16 vCPUs (Intel Xeon), summing to 16 min.", "r²SCAN single point, 3 runs: from 86 s (16 atoms, 196 k-points, cell with vacuum) to 3.2 min (8 atoms, 1,666 k-points) on 4 vCPUs (Intel Xeon), summing to 6.4 min.", "Together these used 8.3 vCPU-hours.", "These runs were for 5 cuts of its faces together."]}}